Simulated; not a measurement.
{"formula": "Rb3TlO3", "space_group": "P2_1/c", "property": "electric field gradients and quadrupole couplings", "method": {"name": "r²SCAN", "program": "our DFT code", "known_error": "In our tests on 74 crystals, 83 quadrupole couplings of various elements lay typically 10% from the measured ones, and within 25% four times in five, though small ones can be far off."}, "notes": ["The gradients are for atoms at rest. Vzz is the tensor's principal value of largest size. A coupling is the size of eQVzz/h, for the isotope's tabulated quadrupole moment Q (Stone, IAEA, INDC(NDS)-0833, 2021). A site's number counts its element's sites in the structure's order.", "Spin–orbit coupling is left out, which can move the gradients at and beside Tl. In our tests it moved some heavy elements' by next to nothing, and Bi's in Bi₂Se₃ by over half.", "We haven't compared a gradient at Tl with measurement, so the known error doesn't cover it.", "The remaining notes are on the crystal's structure and ground state.", "The gap in r²SCAN is typically 20 to 30% too narrow, by our tests."], "values": {"sites": {"Rb1": {"Vzz_1e21_V_per_m2": 3.27, "asymmetry": 0.66, "Vzz_axis": "at 65° to its shortest bond (to O)", "isotope": "87Rb", "quadrupole_coupling_size_MHz": 10.6, "highest_NQR_line_MHz": 5.65}, "Rb2": {"Vzz_1e21_V_per_m2": -4.31, "asymmetry": 0.21, "Vzz_axis": "at 66° to its shortest bond (to O)", "isotope": "87Rb", "quadrupole_coupling_size_MHz": 13.9, "highest_NQR_line_MHz": 7.01}, "Rb3": {"Vzz_1e21_V_per_m2": 4.7, "asymmetry": 0.73, "Vzz_axis": "at 79° to its shortest bond (to O)", "isotope": "87Rb", "quadrupole_coupling_size_MHz": 15.2, "highest_NQR_line_MHz": 8.25}, "Tl": {"Vzz_1e21_V_per_m2": 33.2, "asymmetry": 0.47}, "O1": {"Vzz_1e21_V_per_m2": -7.72, "asymmetry": 0.57, "isotope": "17O", "quadrupole_coupling_size_MHz": 4.78, "highest_NQR_line_MHz": 1.36}, "O2": {"Vzz_1e21_V_per_m2": 12.3, "asymmetry": 0.03, "isotope": "17O", "quadrupole_coupling_size_MHz": 7.61, "highest_NQR_line_MHz": 2.28}, "O3": {"Vzz_1e21_V_per_m2": 11.5, "asymmetry": 0.14, "isotope": "17O", "quadrupole_coupling_size_MHz": 7.1, "highest_NQR_line_MHz": 2.12}}}, "structure": {"cell": {"a": 7.831, "b": 7.143, "c": 11.49, "beta": 93.61}, "sites": [["Rb", "4e", 0.0574, 0.1306, 0.1552], ["Rb", "4e", 0.3594, 0.1826, 0.9252], ["Rb", "4e", 0.3685, 0.7009, 0.8095], ["Tl", "4e", 0.1658, 0.5937, 0.0698], ["O", "4e", 0.1083, 0.0374, 0.3947], ["O", "4e", 0.2591, 0.6336, 0.5373], ["O", "4e", 0.3089, 0.0682, 0.6956]], "relaxed_in": "r²SCAN", "starting_structure": "a calculated one from the Materials Project"}, "ground_state": {"method": "r²SCAN", "program": "our DFT code", "energy_above_hull_meV_per_atom": 0, "magnetic_order": "none"}, "notes_on_the_results": {"notes": ["The remaining notes are on the crystal's structure and ground state.", "An estimate puts this formula's other structure higher. It rests on a stored DFT result in ABINIT's r²SCAN, shifted by a fit to the scale of our DFT code's r²SCAN. Only the shift depends on a structure that a learned potential relaxed."]}, "run_times": {"this_property": ["Our DFT code, r²SCAN single point with electric field gradients (28 atoms, 72 k-points): 15 s on 16 vCPUs (AMD EPYC)."]}}